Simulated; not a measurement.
{"formula": "ScNi2Ge", "space_group": "Cmcm", "property": "orbital make-up of the electronic states", "method": {"name": "r²SCAN, with Löwdin's projections of the states", "program": "our DFT code", "known_error": "In our tests on 61 crystals, our DFT code and VASP agreed within 0.05 eV on a centre and 1 point on a share nine times in ten, but another choice of orbitals often changes a share by 10 to 60% of itself, and typically moves a centre by 0.1 eV, or by 0.3 for an early metal's d and 0.7 for a metal's p."}, "notes": ["Our DFT code projects the states on free atoms' orbitals, made orthogonal by Löwdin's method, and our own script averages over energy, so counts and shares are approximate.", "A shell's centre is the mean energy of the middle 80% of its filled states, over all its element's atoms, and its marks are the means around their 10% and 90% points. Its count includes its share of the bonds, so a formally empty shell has one too.", "Energies are from the Fermi level, and states are counted down to −12 eV, or −17 for Sc 3d, Ge 4s and Ge 4p. A shell may have gaps between its marks, so its centre is a mean and needn't be a level. Weight in a distant band can pull a mark far out, and the centre too.", "Densities of states are of both spins, and are converged to about 5%, except beside narrow peaks and in dips. Those at the Fermi level are averaged over about 0.1 eV, so beside a steep edge they take in its tail.", "The rest of the states lies in shells that aren't named, such as most elements' outer s, or in no orbital, as between the atoms. Most metals' empty p shells aren't projected on, so their neighbours' counts and shares take in part of that weight.", "The d shell of Sc is wide enough to take in part of the neighbours' states, so its weight in the filled states and at the Fermi level can be too high."], "values": {"filled_shells": {"Sc 3d": {"electrons_per_atom": 1.9, "centre_eV": -2.16, "lower_mark_eV": -5.6, "upper_mark_eV": -0.4}, "Ni 3d": {"electrons_per_atom": 8.9, "centre_eV": -2.02, "lower_mark_eV": -3.4, "upper_mark_eV": -1.0}, "Ge 4s": {"electrons_per_atom": 1.5, "centre_eV": -9.53, "lower_mark_eV": -11.0, "upper_mark_eV": -4.3}, "Ge 4p": {"electrons_per_atom": 3.3, "centre_eV": -3.87, "lower_mark_eV": -5.8, "upper_mark_eV": -1.0}}, "states_at_the_fermi_level_per_eV_per_atom": 0.43, "mean_states_per_eV_per_atom_in_ranges_from_the_fermi_level": {"−1.5 to 0 eV": 1.1, "−0.3 to 0 eV": 0.41, "0 to 0.3 eV": 0.43, "0 to 1.5 eV": 0.47}, "shares_at_the_fermi_level_percent": {"Ni 3d": 45, "Sc 3d": 24, "Ge 4p": 19, "Ge 4s": 1, "the rest": 11}, "states_at_the_fermi_level_per_eV_per_atom_of_its_element": {"Sc 3d": 0.41, "Ni 3d": 0.39, "Ge 4s": 0.019, "Ge 4p": 0.32}}, "structure": {"cell": {"a": 3.531, "b": 9.613, "c": 6.651}, "sites": [["Sc", "4c", 0, 0.0476, 0.25], ["Ni", "8f", 0, 0.364, 0.0551], ["Ge", "4c", 0, 0.7662, 0.25]], "relaxed_in": "r²SCAN", "starting_structure": "a calculated one from the Alexandria database"}, "ground_state": {"method": "r²SCAN", "program": "our DFT code", "energy_above_hull_meV_per_atom": 67, "magnetic_order": "none"}, "notes_on_the_results": {"notes": ["Within 1.5 eV of the Fermi level the density of states, per eV and atom and averaged over about 0.1 eV, is highest (2.21) at the lower end of that range. Within 1.5 eV of the Fermi level it is lowest (0.30) at the upper end of that range.", "The remaining notes are on the crystal's structure and ground state.", "Another structure of this formula, one from Alexandria in space group P6_3/mmc, lies 40 meV per atom below the crystal."]}, "run_times": {"this_property": ["Our DFT code, r²SCAN single point with density of states (8 atoms, 726 k-points, 4,000-point k-mesh for the density of states): 51 s on 16 vCPUs (Intel Xeon)."]}}